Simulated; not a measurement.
{"formula": "Sr2RhSbO6", "space_group": "P2_1/c", "property": "point defect", "of": {"defect": "Sb on Rh's site"}, "method": {"name": "HSE06 supercell at one k-point, with the atoms held where r²SCAN left them after a search in PBEsol, and corrected for its size", "program": "VASP 6.6.1, with our DFT code for the band gap and the permittivities, and pydefect 0.10.1 for the correction"}, "notes": ["Charges from +2 to 0 were calculated, in a supercell of 80 atoms whose images lie 11.2 Å apart. There, at one mean-value k-point, away from Γ, VASP relaxed nine defect structures with PBEsol, and then, with r²SCAN, the best at each charge that the defect held. A relaxation stops, often at its first step in the second functional, once it is predicted to gain under 4 meV more in the first or 8 meV in the second, and that gain is counted. One that runs out of steps may have up to 50 meV left. The size correction (after Kumagai and Oba) uses a static permittivity of 14.4 to 15.7 by axis.", "Only the nearest neighbours are listed, so longer bonds may be left out."], "caution": "Some of these results are doubtful; see the notes after them.", "values": {"host_band_gap_eV": 2.03, "stable_charges": [2, 1, 0], "further_charges_may_be_stable": true, "transition_levels": [{"charges": "+2/+1", "above_valence_band_eV": null, "below_conduction_band_eV": null}, {"charges": "+1/0", "above_valence_band_eV": null, "below_conduction_band_eV": null}]}, "structure": {"cell": {"a": 5.649, "b": 5.61, "c": 9.743, "beta": 125.35}, "sites": [["Sr", "4e", 0.2438, 0.0292, 0.7491], ["Rh", "2a", 0, 0, 0], ["Sb", "2d", 0.5, 0, 0.5], ["O", "4e", 0.1867, 0.2125, 0.464], ["O", "4e", 0.253, 0.7211, 0.464], ["O", "4e", 0.3238, 0.0086, 0.255]], "relaxed_in": "r²SCAN", "starting_structure": "a calculated one from the Alexandria database"}, "ground_state": {"method": "r²SCAN", "program": "our DFT code", "energy_above_hull_meV_per_atom": 19, "magnetic_order": "none"}, "notes_on_the_results": {"notes": ["VASP then ran HSE06 on two of the defect's structures and on the perfect cell, with the atoms held. Those are the states that were stable in r²SCAN or might become so, and the hybrid hasn't tested any other charge. The valence-band top is the perfect cell's highest level, moved by r²SCAN's step from its k-point to the true top, and the gap of 2.0 eV is HSE06's by our DFT code. These values leave out spin–orbit coupling, which narrows the ground state's gap by 0.04 eV.", "A carrier is widely spread in the hybrid. In so small a cell its exchange with itself and the size correction then make its level too deep, so that isn't settled.", "As the Fermi level rises through the gap, the defect's charge goes from +2 to +1, then 0. (+2/+1) isn't settled, and came out 1.85 eV above the valence-band top and 0.17 eV below the conduction-band bottom. (+1/0) isn't settled: at a charge of 0, a further electron may well be held like the one before it, but this method can't show by how much. It isn't known whether the defect can turn negative.", "Counting from the valence-band top, the study from r²SCAN's energies, in the same gap, has (+2/+1) not settled; (+1/0) not settled. Not all of that study's levels are settled.", "At a charge of +2, it has 6 O at 1.98 Å, where Rh had 6 O at 2.07 Å. At a charge of +1, with one unpaired electron and 66% of the atoms' spin on six Rh and one Sb, it has 6 O at 2.03 Å, where Rh had 6 O at 2.07 Å.", "At a charge of +1, HSE06 leaves a force of 0.8 eV/Å, net of any in the perfect cell, on an atom, so that state might gain up to some tenths of an eV by relaxing. At a charge of +1 a carrier has a wide orbital, which in so small a cell gains up to 0.13 eV too much by exchange with itself, so it may be bound that much less.", "Not every starting structure settled in the search for a distortion that traps an electron at a charge of +2, so a lower state at a charge of +1 may have been missed.", "The remaining notes are on the crystal's structure and ground state.", "In our tests on compounds of Rh, Ir, Pd, Pt or Au with oxygen or a halogen, so narrow a gap in r²SCAN was typically 45 to 65% narrower than HSE06's, which may itself be too wide."], "on_the_method": {"known_error": "This sort of defect wasn't checked systematically, but donors' levels deeper than 0.1 eV were 0.3 eV from measured ones on average, and anion vacancies' 0.5 eV."}}, "run_times": {"this_property": ["Our DFT code, r²SCAN single point (20 atoms, 36 k-points): 11 s on 4 vCPUs (Intel Xeon).", "Our DFT code, HSE06 single point with band energies (20 atoms, 75 k-points, bands at 1 k-point): 3.1 min on 16 vCPUs (Intel Xeon).", "Our DFT code, r²SCAN single point with band energies (20 atoms, 80 k-points, bands at 4 k-points): 16 s on 4 vCPUs (Intel Xeon).", "Our DFT code, r²SCAN DFPT Γ-point phonons, permittivity and Born charges with their ground state (20 atoms, 96 k-points, further k-points of its own for the field's response): 2.6 min on 16 vCPUs (Intel Xeon).", "pydefect, finite-size charge corrections, 8 runs: 2 to 3 s each on 4 vCPUs, summing to 19 s.", "Its runs, timed or not, include those on the perfect crystal, and the semilocal search for the defect's structures."]}}